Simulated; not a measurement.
{"what": "The passage of one Cd atom through graphene with a divacancy rebuilt as three pentagons and three heptagons.", "series": ["Metals through graphene with a divacancy rebuilt as three pentagons and three heptagons (the metal changes)", "Cd through openings in graphene (the opening changes)"], "method": "Plane-wave PAW DFT in our DFT code, with a smooth cutoff about 390 eV, Gaussian smearing of 0.05 eV, a dipole correction and a search for lower electronic states at each minimum and top. Structures, and every value that names no other method, are from r²SCAN+rVV10 on a shifted 2×2 k-mesh, at its own lattice constant. The values of HSE06+rVV10, rev-vdW-DF2, RPBE are single points at those structures, and not their own minima or saddles. HSE06's rVV10 has our DFT code's own fitted damping. RPBE has no dispersion. VASP 6.6.1 repeated r²SCAN+rVV10's single points with its own PAW datasets, at 600 eV. Each value under energies includes the change that r²SCAN+rVV10 gave on a shifted 4×4 k-mesh. The periodic cell is neutral, with one guest, and the sheet free-standing, with no substrate, metal film or field. Energies are static, with no zero-point or thermal terms, and with collinear spin and no spin–orbit coupling.", "search": "The learned potential PET-MAD-S 1.6 proposed the structures: it dropped the atom on up to ten spots of each face (or of one, where they're alike) and put it at 16 random places in the sheet, all within 2.3 Å of the defect's middle, and relaxed 6 ways through, of which 2 had their minima relaxed in DFT. The minima and tops given here were then relaxed in r²SCAN+rVV10, with every atom free and the cell fixed, the tops by a climbing elastic band. The atom was also dropped into the widest channel in r²SCAN+rVV10 itself. The path is the lowest over all those hops, which may be joined through copies by symmetry. Hops that looked far lower than the highest weren't climbed. No path was tried on which the atom stays behind in place of one of the sheet's, so a lower route may exist. The landings and the path were chosen on the coarser k-mesh. In choosing the deepest minimum, one more within 0.15 eV of the lowest was also compared on the finer one.", "lab_check": "The barriers are unchecked, as we found no measured one for a metal's passage through a known opening. Against related measurements, mostly on supported sheets or bulk crystals, r²SCAN+rVV10 missed two of our marks. Taking a top under the free atom's energy plus 0.3 eV as passable, it gave 4 of 5 reported outcomes (3 of them inferred with DFT's help), but not the only one that was blocked, Au at bilayer silica. For K on graphene it gave a binding 46% (0.46 eV) stronger, and a height just over 7% lower, than those on graphite, against marks of 25% and 7%. It met our marks on 6 bond lengths in graphene's holes (1.2% off on average; 4 are EXAFS fits of N-doped carbon powders) and on adatoms' sites and magnetism (5 of 6 right, but not Co's site).", "known_errors": "The search can miss a lower path or minimum. A second one, with other random starts and twice the effort, moved 5 of 58 random cases' barriers by over 0.1 eV: one down by 0.4 eV (53%), and four up by 8 to 14%. Another learned potential led DFT to a barrier over 0.1 eV lower in 2 of 27 (by 4 to 5%), and to such a deeper minimum in 1 of 28 (by 7% of its binding). Cells about twice as large moved 10 barriers by 0.05 eV on average (1.5% of their mean, but 45% of the smallest), and their binding energies by up to 7%, though the cases that depend most on the k-mesh weren't among them. In 4 cases VASP, on the same structures, differed by up to 0.02 eV in the barrier (at most 8%) and up to 0.13 eV in the binding energy (29% of that one).", "definitions": "A minimum counts if the guest has pulled none of the sheet's atoms from its place and lies within 3.1 Å of the defect's axis, or else only where no other was found. A landing is the lowest such one that an atom dropped from that side relaxed into, which can lie within the sheet, or at which the proposed paths stopped at over 0.5 Å from the middle on that side, if the way from there has the same top. A barrier is the path's top over that landing, so it leaves out the energy to get away again afterwards. The binding energy is the free atom's and the empty sheet's, less that of the deepest minimum that counts, which needn't lie on the path. A height is over the sheet's middle plane, as that lies about the atom. The solid metal is hcp Cd.", "empty_sheet": {"cell": "C70", "unstrained_lattice_constant_A": 2.455, "faces_are_alike": true, "widest_straight_channel_radius_to_the_nuclei_A": 1.59, "buckling_A": 0.01, "cell_moment_muB": {"r²SCAN+rVV10": 0.0, "HSE06+rVV10": 0.0, "rev-vdW-DF2": 0.0, "RPBE": 0.0, "r²SCAN+rVV10 in VASP": 0.0}, "about_the_moments": "On the finer k-mesh r²SCAN+rVV10 gives the cell 0.72 μB, so these moments, and the splitting of any levels, come partly from the coarser one.", "work_function_of_the_upper_face_eV": 4.74, "about": "This is the lowest form that was found from starts near the plain cut. One whose atoms have hopped to other sites could be lower."}, "free_atom_moment_muB": {"r²SCAN+rVV10": 0.0, "HSE06+rVV10": 0.0, "rev-vdW-DF2": 0.0, "RPBE": 0.0, "r²SCAN+rVV10 in VASP": 0.0}, "energies": {"barrier_from_above_eV": {"r²SCAN+rVV10": 6.93, "HSE06+rVV10": 7.07, "rev-vdW-DF2": 7.27, "RPBE": 7.7, "r²SCAN+rVV10 in VASP": 6.94}, "binding_energy_eV": {"r²SCAN+rVV10": 0.19, "HSE06+rVV10": 0.19, "rev-vdW-DF2": 0.14, "RPBE": -0.13, "r²SCAN+rVV10 in VASP": 0.19}, "top_over_the_free_atom_eV": {"r²SCAN+rVV10": 6.74, "HSE06+rVV10": 6.89, "rev-vdW-DF2": 7.13, "RPBE": 7.83, "r²SCAN+rVV10 in VASP": 6.74}, "deepest_minimum_over_the_solid_metal_eV": {"r²SCAN+rVV10": 1.14}, "top_over_the_solid_metal_eV": {"r²SCAN+rVV10": 8.06}, "deepest_minimum_over_an_adatom_on_the_perfect_sheet_eV": {"r²SCAN+rVV10": -0.01, "HSE06+rVV10": -0.01, "rev-vdW-DF2": 0.0, "RPBE": 0.01}, "top_over_an_adatom_on_the_perfect_sheet_eV": {"r²SCAN+rVV10": 6.91, "HSE06+rVV10": 7.06, "rev-vdW-DF2": 7.27, "RPBE": 7.71}}, "agreement": {"barrier_from_above": "The 4 functionals span 0.77 eV (11% of r²SCAN+rVV10's value), and agree on the sign.", "binding_energy": "The 4 functionals span 0.32 eV (168% of r²SCAN+rVV10's value), and differ in sign.", "top_over_the_free_atom": "The 4 functionals span 1.09 eV (16% of r²SCAN+rVV10's value), and agree on the sign."}, "rates": {"about": "log₁₀ of the passages a second of an atom at the upper landing, by Arrhenius's law with an assumed, and not calculated, attempt frequency of 10¹³ per second. It leaves out getting away on the far side, and the atom's leaving by easier ways.", "at_100_C": {"r²SCAN+rVV10": -80.6, "HSE06+rVV10": -82.5, "rev-vdW-DF2": -85.2, "RPBE": -91.0, "spread_in_decades": 10.4}, "at_400_C": {"r²SCAN+rVV10": -38.9, "HSE06+rVV10": -39.9, "rev-vdW-DF2": -41.4, "RPBE": -44.6, "spread_in_decades": 5.8}}, "landing_from_above": {"height_A": 3.24, "nearest_neighbours_A": {"C": [3.57, 3.57, 3.66, 3.67, 3.67, 3.76, 3.81]}, "guest_hirshfeld_moment_muB": 0.0, "guest_bader_charge_e": 0.03, "largest_move_of_a_sheet_atom_A": 0.02, "cell_moment_muB": {"r²SCAN+rVV10": 0.0, "HSE06+rVV10": 0.0, "rev-vdW-DF2": 0.0, "RPBE": 0.0, "r²SCAN+rVV10 in VASP": 0.0}, "about_the_moments": "On the finer k-mesh r²SCAN+rVV10 gives the cell 0.73 μB, so these moments, and the splitting of any levels, come partly from the coarser one.", "work_function_of_the_upper_face_eV": 4.85}, "top_of_the_path": {"height_A": -0.21, "nearest_neighbours_A": {"C": [1.98, 2.04, 2.12, 2.13]}, "guest_hirshfeld_moment_muB": 0.0, "guest_bader_charge_e": 0.88, "sheet_bonds_opened": ["C–C from 1.52 to 3.11 Å", "C–C from 1.49 to 3.41 Å"], "largest_move_of_a_sheet_atom_A": 1.97, "cell_moment_muB": {"r²SCAN+rVV10": 0.0, "HSE06+rVV10": 0.0, "rev-vdW-DF2": 0.0, "RPBE": 0.0, "r²SCAN+rVV10 in VASP": 0.0}, "work_function_of_the_upper_face_eV": 4.54, "energy_of_bending_the_sheet_alone_eV": 9.16}, "path": {"about": "From above to below, in r²SCAN+rVV10, without the finer mesh. Energies count from the landing from above, and the images' include the smearing's entropy.", "steps": [{"minimum_eV": 0.0, "height_A": 3.24, "nearest_neighbours_A": {"C": [3.57, 3.57, 3.66, 3.67, 3.67, 3.76, 3.81]}}, {"hop": "climbed", "top_eV": 6.9, "images_height_A": [3.24, 3.24, 2.59, 1.52, -0.21, -1.36, -2.57, -3.25, -3.24], "images_eV": [0.01, 0.0, 0.46, 5.69, 6.9, 6.63, 0.66, 0.0, 0.01], "images_cell_moment_muB": [0, 0, 0, 0, 0, 0, 0, 0, 0]}, {"minimum_eV": 0.0, "height_A": -3.24, "nearest_neighbours_A": {"C": [3.57, 3.57, 3.66, 3.67, 3.67, 3.76, 3.81]}}], "crosses_this_far_from_the_axis_A": 1.0, "higher_paths_tops_eV": [7.09]}, "structures": {"about": "Cartesian positions in Å, from r²SCAN+rVV10, of the guest and of 24 of the sheet's atoms about its way.", "cell": [[14.728, 0.0, 0.0], [-7.364, 12.755, 0.0], [0.0, 0.0, 14.0]], "empty": ["C -1.27 3.60 0.00", "C -0.17 2.70 0.00", "C 2.36 -2.65 0.00", "C 3.62 -3.43 0.00", "C 2.42 -1.20 0.00", "C 2.42 1.20 0.00", "C 3.75 0.69 0.00", "C 1.12 3.37 0.00", "C 2.36 2.65 0.00", "C 3.75 -0.70 0.00", "C -3.47 0.72 0.00", "C -2.48 -2.90 0.00", "C -1.27 -3.59 0.00", "C -3.48 -0.72 0.00", "C -2.25 -1.50 0.00", "C -2.25 1.50 0.00", "C -2.48 2.90 0.00", "C 1.16 -4.84 0.00", "C -0.17 -2.70 0.00", "C 1.12 -3.37 0.00", "C 0.00 0.00 0.00", "C 1.49 0.00 0.00", "C -0.74 1.29 0.00", "C -0.74 -1.29 0.00"], "landing_from_above": ["Cd 0.96 -1.40 3.24", "C -1.27 3.60 -0.01", "C -0.17 2.70 -0.01", "C 2.36 -2.65 -0.01", "C 3.62 -3.43 -0.01", "C 2.42 -1.20 0.00", "C 2.42 1.20 0.00", "C 3.75 0.69 0.01", "C 1.12 3.37 0.00", "C 2.36 2.65 0.00", "C 3.75 -0.70 0.00", "C -3.48 0.72 -0.01", "C -2.48 -2.90 0.01", "C -1.27 -3.59 0.01", "C -3.48 -0.72 0.00", "C -2.25 -1.50 0.01", "C -2.25 1.50 -0.01", "C -2.48 2.90 -0.02", "C 1.16 -4.84 -0.01", "C -0.17 -2.70 0.00", "C 1.12 -3.37 -0.01", "C 0.00 0.00 -0.01", "C 1.49 0.00 -0.01", "C -0.74 1.29 -0.01", "C -0.74 -1.28 0.00"], "top_of_the_path": ["Cd 0.23 -0.93 -0.58", "C -1.30 3.61 0.00", "C -0.24 2.74 -0.40", "C 2.47 -2.69 0.39", "C 3.71 -3.47 0.43", "C 2.63 -1.25 0.48", "C 2.56 1.14 0.25", "C 3.89 0.67 0.49", "C 1.14 3.31 -0.24", "C 2.39 2.60 -0.02", "C 3.93 -0.72 0.61", "C -3.58 0.77 -0.39", "C -2.45 -2.90 -0.66", "C -1.20 -3.60 -0.38", "C -3.66 -0.69 -0.57", "C -2.55 -1.49 -1.00", "C -2.43 1.65 -0.38", "C -2.54 2.96 0.04", "C 1.23 -4.93 0.24", "C 0.00 -2.92 -0.15", "C 1.22 -3.50 0.19", "C -0.99 0.43 -1.64", "C 1.80 -0.04 0.26", "C -1.01 1.55 -0.81", "C -1.59 -0.69 -1.64"]}, "run_times": ["relaxation with r²SCAN+rVV10 in our DFT code (2 atoms): 4 s on 8 vCPUs (AMD EPYC).", "starting structures, relaxed by the learned potential PET-MAD-S 1.6 (70 atoms): 69 s on 4 vCPUs (AMD EPYC).", "r²SCAN+rVV10 relaxations in our DFT code, with searches for lower electronic states, 11 runs (70 to 71 atoms): 52 to 468 s each on 16 vCPUs (AMD EPYC, Intel Xeon).", "a search for resting places and paths, by the learned potential PET-MAD-S 1.6 (71 atoms): 521 s on 8 vCPUs (Intel Xeon).", "r²SCAN+rVV10 climbing elastic band in our DFT code, with a search for lower electronic states at its top, 2 runs (71 atoms): 633 to 685 s each on 16 vCPUs (Intel Xeon).", "single points in our DFT code, with searches for lower electronic states, by r²SCAN+rVV10, rev-vdW-DF2, RPBE, 5 runs (1 to 71 atoms): 16 to 1,203 s each on 16 vCPUs (AMD EPYC, AMD EPYC 9755, Intel Xeon).", "HSE06+rVV10 single point in our DFT code, started from r²SCAN+rVV10's, with searches for lower electronic states, 3 runs (1 to 71 atoms): 13 to 58 s each on one H100.", "single points in our DFT code, with searches for lower electronic states, by r²SCAN+rVV10 (70 atoms): 218 s on 16 vCPUs (Intel Xeon).", "HSE06+rVV10 single point in our DFT code, started from r²SCAN+rVV10's, with searches for lower electronic states (70 atoms): 21 s on one H200.", "r²SCAN+rVV10 relaxation of the solid metal in our DFT code (2 atoms): 7 s on 8 vCPUs (AMD EPYC)."]}